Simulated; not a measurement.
{"formula": "TaRh2Zn", "space_group": "I4/mmm", "property": "Bader charges", "method": {"name": "r²SCAN, with Bader's analysis of the density", "program": "our DFT code", "known_error": "In our tests on over 100 crystals, our DFT code's and VASP's mean charges of an element differed by 0.01 e in the median, and by about 0.3 e at most, in perchlorates, where our DFT code's match a calculation with all the electrons."}, "notes": ["A Bader charge is not an oxidation state: in a salt it's usually smaller, and in an alloy it also counts how the atoms share the space.", "Our own script averages the atoms' charges, and gives any maximum of the density on a bond between two like atoms of a non-metal or metalloid to those atoms.", "Electrons between the atoms, as in an electride, count as an atom's unless the density has a maximum there.", "The values leave out spin–orbit coupling."], "structure": {"cell": {"a": 4.097, "c": 6.914}, "sites": [["Ta", "2a", 0, 0, 0], ["Rh", "4d", 0, 0.5, 0.25], ["Zn", "2b", 0, 0, 0.5]], "relaxed_in": "r²SCAN", "starting_structure": "a calculated one from the Open Quantum Materials Database"}, "values": {"mean_charges_e": {"Ta": 1.51, "Rh": -0.88, "Zn": 0.25}, "mean_basin_volumes_Å3": {"Ta": 12.7, "Rh": 17.0, "Zn": 11.3}}, "ground_state": {"method": "r²SCAN", "program": "our DFT code", "energy_above_hull_meV_per_atom": 0, "magnetic_order": "none"}, "run_times": {"this_property": ["Our DFT code, r²SCAN single point with Bader charges (4 atoms, 3,888 k-points): 23 s on 4 vCPUs (AMD EPYC)."]}}